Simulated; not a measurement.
{"formula": "TcO3F", "space_group": "P2_1/c", "property": "effective masses", "method": {"name": "r²SCAN+rVV10 without spin–orbit coupling or phonons, as the bare bands' conductivity masses, averaged over each edge's carriers at 300 K", "program": "The DFT code and BoltzTraP2 26.3.1"}, "notes": ["The layers lie in the bc plane.", "A carrier's mass is the harmonic mean over directions.", "The distance to the next band is the least at one k-point, among the states within 0.1 eV of the edge.", "Coordinates of k are in the reciprocal axes of the conventional cell.", "The remaining notes are on the crystal's structure and ground state.", "The gap in r²SCAN+rVV10 is typically 20 to 30% too narrow, by our tests."], "caution": "Some of these results are doubtful; see the notes after them.", "values": {"electron_mass_mₑ": 4.7, "electron_masses_by_direction_mₑ": {"at 7° from [101]": 3.3, "along b": 5.0, "at 19° from [10−1]": 7.3}, "electron_mass_within_layers_mₑ": 4.6, "electron_density_of_states_mass_mₑ": 6.4, "effective_density_of_conduction_states_at_300_K_per_cm3": 4.1e+20, "conduction_bottom_at": "near k = (0.4, 0, 0.35)", "distance_to_the_next_conduction_band_eV": 0.0, "hole_mass_mₑ": 5.9, "hole_masses_by_direction_mₑ": {"at 6° from [101]": 3.8, "along b": 6.5, "at 21° from [10−1]": 11}, "hole_mass_within_layers_mₑ": 5.7, "hole_density_of_states_mass_mₑ": 8.7, "effective_density_of_valence_states_at_300_K_per_cm3": 6.5e+20, "valence_top_at": "Γ", "distance_to_the_next_valence_band_eV": 0.0}, "structure": {"cell": {"a": 5.683, "b": 4.994, "c": 9.182, "beta": 93.9}, "sites": [["Tc", "4e", 0.1785, 0.0761, 0.3603], ["O", "4e", 0.0408, 0.215, 0.2049], ["O", "4e", 0.2923, 0.1607, 0.9512], ["O", "4e", 0.4092, 0.5928, 0.8053], ["F", "4e", 0.1579, 0.6388, 0.0455]], "relaxed_in": "r²SCAN+rVV10", "starting_structure": "a measured one from the Crystallography Open Database"}, "ground_state": {"method": "r²SCAN+rVV10", "program": "dft", "energy_above_hull_meV_per_atom": 0, "magnetic_order": "none"}, "notes_on_the_results": {"notes": ["HSE06 puts the valence top near k = (0, 0.13, 0), so the holes' masses may differ from these."], "on_the_method": {"known_error": "We have no test on bands as narrow as its electrons' and holes', whose masses depend strongly on the functional, and whose real carriers often hop as small polarons."}}, "run_times": {"this_property": ["r²SCAN+rVV10 single point with band energies, 6 runs (20 atoms, 36 k-points): from 6 s (bands at 35 k-points) to 25 s (bands at 320 k-points) on 16 vCPUs (AMD EPYC), summing to 85 s.", "r²SCAN+rVV10 single point with band energies (20 atoms, 36 k-points, bands at 2 k-points): 8 s on 4 vCPUs (AMD EPYC).", "BoltzTraP2, band interpolation and Boltzmann transport (20 atoms, 11 bands, 572 irreducible k-points): 29 s on 4 vCPUs (AMD EPYC).", "Together these used 25 vCPU-minutes."]}}